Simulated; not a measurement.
{"formula": "PtSe2", "space_group": "Cmcm", "property": "band gap", "method": {"name": "HSE06, without phonons or spin–orbit coupling, but for the values that name the coupling", "program": "dft", "known_error": "In our tests HSE06 closed several narrow gaps, of up to 0.3 eV, and an optical one of 0.75 eV. A zero can also be false where the real crystal has a lower symmetry."}, "notes": ["The calculation keeps the crystal's symmetry, so it could miss a gap that needs orbitals or charges to order, or atoms to pair."], "structure": {"cell": {"a": 3.706, "b": 12.233, "c": 5.359}, "sites": [["Pt", "4c", 0, 0.1652, 0.25], ["Se", "4c", 0, 0.5287, 0.25], ["Se", "4c", 0, 0.8019, 0.25]], "relaxed_in": "r²SCAN", "starting_structure": "a calculated one from the Alexandria database"}, "values": {"band_gap_eV": 0.0, "band_gap_with_spin_orbit_eV": 0.0}, "measured": ["Measured on PtSe2 (1T, P-3m1): band gap 0.62 eV (film, bilayer, scanning tunneling spectroscopy)."], "ground_state": {"method": "r²SCAN", "program": "dft", "energy_above_hull_meV_per_atom": 113, "band_gap_eV": 0.0, "band_gap_with_spin_orbit_eV": 0.0, "magnetic_order": "none"}, "notes_on_the_results": {"notes": ["When HSE06 is made self-consistent with spin–orbit coupling, there is still no gap.", "The remaining notes are on the crystal's structure and ground state.", "The crystal lies 113 meV per atom above another structure of this formula, a measured one (COD 1539198) in space group P-3m1."]}, "run_times": {"this_property": ["HSE06 single point with band energies (6 atoms, 144 k-points, bands at 5 k-points): 71 s on 16 vCPUs (AMD EPYC).", "HSE06 single point (6 atoms, 144 k-points): 30 s on 16 vCPUs (AMD EPYC).", "r²SCAN+SOC single point with band energies (6 atoms, 216 k-points, with a search for the band edges over many further k-points): 14 s on 16 vCPUs (AMD EPYC).", "HSE06+SOC single point with band energies (6 atoms, 144 k-points, bands at 4 k-points): 8.2 min on 16 vCPUs (AMD EPYC).", "Together these used 2.7 vCPU-hours."]}}